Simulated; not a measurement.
{"material": "amorphous Nb₀.₉Al₀.₁O₂.₄ on Ge", "family": "amorphous insulators on silicon, germanium and other cubic channels", "design": {"channel": "Ge", "host": "Nb", "guest": "Al", "share": 0.1, "nitrogen": 0}, "what": "one cell of amorphous Nb₀.₉Al₀.₁O₂.₄", "formula": "Al3Nb27O72", "method": "Quenched from the melt with the learned potential PET-MAD, which also gave the vibrations, and relaxed with its cell in r²SCAN (our DFT code). The gap with vibrations is from one snapshot, so its difference from the gap at rest is noisy. A gap is at Γ. It passes over one filled level for every 20 anions, and up to as many empty ones that are spread over fewer than ten atoms. Our DFT code is version 0.2.0, and VASP is version 6.6.1, in our patched build r10. PET-MAD gives forces in two ways, as the gradient of its energy and by a quicker direct prediction, which needn't agree with it. This cell was quenched with the gradient, and the glasses in the method's own check against measurements with the direct forces. The optical permittivity is from r²SCAN in VASP.", "check_against_measurements": {"summary": "This method failed its check, against internal photoemission from one group on 12 channels and photoemission from seven groups on silicon. Between channels, a change in the insulator's conduction edge over the channel's valence edge was 0.68 eV off (root mean square), where 0.5 was allowed and predicting no change gives 0.70. A change of insulator was 0.69 eV off for electrons, against 0.64, and 0.87 for holes, against 0.92. Without silica, both were about twice as far off as predicting no change. Against internal photoemission, the conduction edges of insulators other than silica lay 0.5 eV too low on silicon, on average, and 0.5 eV too high on germanium. Barriers for holes were 0.7 eV too high on average, and Al₂O₃'s and HfO₂'s on silicon 0.9 to 2.3 eV too high. Nine of the alloy channels weren't compared, SiGe among them. The channel's gap, which the barrier for electrons subtracts, is unchecked, as are the density, the permittivity and the bonds.", "properties": {}}, "caveats": ["By our own rule, a cell is partly crystallised if its cations' strongest Bragg peak is over half a perfect crystal's. Glassy ones have 0.15 to 0.4 of it, and some lie between.", "The hybrid's gaps of these glasses can miss those of real films by about 2 eV either way. Silica's is 9.9 eV against a measured 8.9 (Afanas'ev and Stesmans, 2000)."], "quench_ps": 13.8, "partly_crystallised": false, "density_g_cm3": 3.682, "optical_permittivity_zz": 3.993, "gap_ev": {"r2scan": 3.402, "hse06": 4.421, "dielectric_dependent_pbe0": 5.187, "dielectric_dependent_pbe0_with_vibrations": 4.713}, "cations": {"Al": {"anions_around": 4.0, "median_bond_angstrom": 1.755}, "Nb": {"anions_around": 5.37, "median_bond_angstrom": 1.942}}, "largest_force_left_ev_angstrom": 0.037, "structure_from_learned_potential": {"lattice_angstrom": [[11.912, 0.0, 0.0], [0.0, 11.912, 0.0], [0.0, 0.0, 11.912]], "sites_fractional": [["O", 0.6535, 0.9787, 0.2039], ["Nb", 0.1287, 0.3887, 0.355], ["Nb", 0.1621, 0.0814, 0.5257], ["Nb", 0.8461, 0.2942, 0.9742], ["O", 0.7929, 0.2797, 0.2896], ["O", 0.9289, 0.332, 0.0978], ["O", 0.2587, 0.6002, 0.9724], ["Nb", 0.6199, 0.9046, 0.5686], ["Nb", 0.9643, 0.7868, 0.768], ["O", 0.2722, 0.3654, 0.1032], ["O", 0.608, 0.5096, 0.6049], ["O", 0.6402, 0.1883, 0.8101], ["Nb", 0.7813, 0.9424, 0.2975], ["Nb", 0.1833, 0.8019, 0.4842], ["O", 0.8388, 0.8064, 0.3512], ["O", 0.7396, 0.7884, 0.557], ["O", 0.6274, 0.8659, 0.7339], ["O", 0.0319, 0.9972, 0.9673], ["Nb", 0.078, 0.5372, 0.6201], ["O", 0.1509, 0.4015, 0.6706], ["Nb", 0.1379, 0.8832, 0.0204], ["Al", 0.9411, 0.0267, 0.6472], ["O", 0.2095, 0.0706, 0.3797], ["O", 0.3036, 0.4183, 0.8403], ["O", 0.5008, 0.8298, 0.9466], ["O", 0.6949, 0.3062, 0.0079], ["O", 0.2705, 0.8939, 0.9475], ["O", 0.8554, 0.4374, 0.9022], ["O", 0.7187, 0.7171, 0.9237], ["Nb", 0.7005, 0.1789, 0.6569], ["O", 0.185, 0.9356, 0.1575], ["O", 0.697, 0.9704, 0.9616], ["Nb", 0.309, 0.9867, 0.271], ["O", 0.4486, 0.9891, 0.3295], ["O", 0.821, 0.0898, 0.6987], ["O", 0.6963, 0.9596, 0.4255], ["O", 0.2806, 0.355, 0.3382], ["Nb", 0.0668, 0.1466, 0.8677], ["O", 0.1981, 0.6742, 0.5648], ["O", 0.4406, 0.0486, 0.8945], ["O", 0.1177, 0.5003, 0.4678], ["O", 0.0033, 0.0892, 0.5251], ["Nb", 0.0932, 0.3301, 0.1106], ["O", 0.8862, 0.0596, 0.3167], ["O", 0.7216, 0.4079, 0.4438], ["O", 0.2686, 0.8482, 0.3557], ["Nb", 0.8553, 0.9754, 0.9947], ["O", 0.4144, 0.2387, 0.7734], ["O", 0.6753, 0.4495, 0.1877], ["Al", 0.406, 0.9361, 0.9832], ["O", 0.6065, 0.0601, 0.6113], ["O", 0.7662, 0.5786, 0.7205], ["Nb", 0.5287, 0.0802, 0.1989], ["O", 0.9507, 0.2459, 0.8484], ["O", 0.764, 0.3381, 0.6616], ["O", 0.006, 0.2983, 0.4224], ["O", 0.9403, 0.4686, 0.6159], ["O", 0.0907, 0.4636, 0.2281], ["O", 0.2394, 0.1956, 0.5939], ["Nb", 0.6368, 0.3481, 0.3039], ["O", 0.0375, 0.7958, 0.4433], ["O", 0.1108, 0.2065, 0.0179], ["O", 0.0501, 0.0512, 0.7426], ["O", 0.6548, 0.5137, 0.9463], ["O", 0.1103, 0.2523, 0.2393], ["Nb", 0.5125, 0.4021, 0.5477], ["Nb", 0.1006, 0.6049, 0.9293], ["Nb", 0.784, 0.576, 0.8691], ["O", 0.0962, 0.8138, 0.8266], ["O", 0.9283, 0.8812, 0.6332], ["O", 0.1969, 0.9356, 0.5759], ["Nb", 0.8776, 0.747, 0.5021], ["O", 0.4596, 0.532, 0.0451], ["O", 0.3675, 0.4026, 0.6079], ["Nb", 0.8817, 0.2035, 0.3899], ["O", 0.5908, 0.1941, 0.297], ["Nb", 0.6402, 0.845, 0.8851], ["O", 0.9769, 0.6814, 0.6374], ["O", 0.3619, 0.1531, 0.2227], ["Nb", 0.5832, 0.4243, 0.0556], ["O", 0.5135, 0.412, 0.3913], ["O", 0.1935, 0.2124, 0.8129], ["Nb", 0.277, 0.3162, 0.7127], ["O", 0.5427, 0.1426, 0.0603], ["O", 0.934, 0.654, 0.876], ["O", 0.7848, 0.1837, 0.5036], ["O", 0.4949, 0.3513, 0.1891], ["O", 0.4705, 0.3356, 0.9661], ["O", 0.0873, 0.7346, 0.0355], ["Nb", 0.3327, 0.4623, 0.9863], ["O", 0.1225, 0.5839, 0.7779], ["O", 0.4084, 0.9661, 0.1279], ["O", 0.5693, 0.2676, 0.5818], ["Nb", 0.7725, 0.4708, 0.5798], ["Nb", 0.5049, 0.1892, 0.8904], ["Al", 0.3568, 0.3008, 0.2214], ["O", 0.0826, 0.4664, 0.9909], ["O", 0.8676, 0.8782, 0.86], ["O", 0.8396, 0.6018, 0.481], ["O", 0.8604, 0.9131, 0.1321], ["O", 0.8531, 0.1302, 0.0038], ["O", 0.4917, 0.8517, 0.5311]]}, "structure_after_r2scan": {"lattice_angstrom": [[11.969, -0.336, 0.202], [-0.336, 11.994, 0.249], [0.202, 0.249, 11.772]], "sites_fractional": [["O", 0.6628, 0.9738, 0.1953], ["Nb", 0.1202, 0.3976, 0.3627], ["Nb", 0.1605, 0.0822, 0.5486], ["Nb", 0.8303, 0.2922, 0.9528], ["O", 0.8358, 0.2844, 0.2991], ["O", 0.8983, 0.3242, 0.087], ["O", 0.2486, 0.5965, 0.9788], ["Nb", 0.6224, 0.8937, 0.5608], ["Nb", 0.9712, 0.7819, 0.7733], ["O", 0.246, 0.3689, 0.0952], ["O", 0.6245, 0.4957, 0.597], ["O", 0.6373, 0.1751, 0.7996], ["Nb", 0.7972, 0.9402, 0.2907], ["Nb", 0.1912, 0.8129, 0.4934], ["O", 0.8546, 0.8146, 0.3549], ["O", 0.7463, 0.7901, 0.5602], ["O", 0.6086, 0.8584, 0.7316], ["O", 0.0335, 0.0035, 0.9661], ["Nb", 0.0953, 0.5423, 0.6256], ["O", 0.1723, 0.4175, 0.6665], ["Nb", 0.1281, 0.8905, 0.03], ["Al", 0.9389, 0.0256, 0.6542], ["O", 0.2095, 0.0741, 0.4013], ["O", 0.3176, 0.4311, 0.8311], ["O", 0.484, 0.8246, 0.9594], ["O", 0.6751, 0.2953, 0.9802], ["O", 0.2641, 0.9003, 0.9604], ["O", 0.8494, 0.4387, 0.8934], ["O", 0.7066, 0.7168, 0.9122], ["Nb", 0.7047, 0.1668, 0.6474], ["O", 0.1744, 0.9441, 0.1671], ["O", 0.6925, 0.9574, 0.9533], ["Nb", 0.2969, 0.0109, 0.2656], ["O", 0.4413, 0.0416, 0.327], ["O", 0.8178, 0.0801, 0.7032], ["O", 0.6995, 0.9521, 0.4138], ["O", 0.2636, 0.3525, 0.3346], ["Nb", 0.0572, 0.1592, 0.8699], ["O", 0.2054, 0.6779, 0.5707], ["O", 0.4406, 0.0477, 0.8983], ["O", 0.1207, 0.5142, 0.4612], ["O", 0.002, 0.0825, 0.5217], ["Nb", 0.0565, 0.3344, 0.1175], ["O", 0.9003, 0.058, 0.3108], ["O", 0.757, 0.4083, 0.444], ["O", 0.2757, 0.8656, 0.3645], ["Nb", 0.8492, 0.9715, 0.9839], ["O", 0.4169, 0.2423, 0.7735], ["O", 0.6827, 0.419, 0.1734], ["Al", 0.4018, 0.9353, 0.9942], ["O", 0.6115, 0.0485, 0.5997], ["O", 0.7694, 0.5748, 0.7201], ["Nb", 0.5479, 0.0693, 0.2016], ["O", 0.9499, 0.2578, 0.8344], ["O", 0.7717, 0.3281, 0.6637], ["O", 0.0203, 0.2995, 0.4607], ["O", 0.953, 0.4725, 0.6242], ["O", 0.0797, 0.4631, 0.2275], ["O", 0.2417, 0.2, 0.6069], ["Nb", 0.685, 0.3366, 0.3082], ["O", 0.0484, 0.8048, 0.4478], ["O", 0.0858, 0.2188, 0.0228], ["O", 0.0543, 0.0711, 0.7333], ["O", 0.6492, 0.5047, 0.9471], ["O", 0.0551, 0.254, 0.2551], ["Nb", 0.531, 0.3916, 0.5347], ["Nb", 0.0923, 0.6124, 0.9414], ["Nb", 0.7747, 0.5753, 0.8711], ["O", 0.1008, 0.8116, 0.8348], ["O", 0.9338, 0.8815, 0.639], ["O", 0.1986, 0.9362, 0.5938], ["Nb", 0.8884, 0.7537, 0.5105], ["O", 0.4582, 0.5243, 0.0376], ["O", 0.3832, 0.396, 0.5922], ["Nb", 0.9169, 0.1954, 0.3962], ["O", 0.6232, 0.1938, 0.2783], ["Nb", 0.6209, 0.8364, 0.8838], ["O", 0.9855, 0.6876, 0.6434], ["O", 0.2968, 0.1572, 0.204], ["Nb", 0.5637, 0.4028, 0.0579], ["O", 0.5512, 0.3967, 0.3768], ["O", 0.1903, 0.2279, 0.8233], ["Nb", 0.2934, 0.3194, 0.7131], ["O", 0.5406, 0.1409, 0.0614], ["O", 0.9257, 0.6578, 0.8888], ["O", 0.7992, 0.1765, 0.4983], ["O", 0.4637, 0.3454, 0.1782], ["O", 0.459, 0.3252, 0.9622], ["O", 0.081, 0.739, 0.0481], ["Nb", 0.3264, 0.4664, 0.9816], ["O", 0.1147, 0.5865, 0.7896], ["O", 0.4089, 0.9675, 0.1388], ["O", 0.5811, 0.2577, 0.5743], ["Nb", 0.792, 0.4653, 0.5853], ["Nb", 0.5105, 0.1876, 0.8932], ["Al", 0.3236, 0.3021, 0.2094], ["O", 0.0536, 0.4755, 0.0043], ["O", 0.8795, 0.8832, 0.8575], ["O", 0.8524, 0.6096, 0.4877], ["O", 0.8607, 0.907, 0.1255], ["O", 0.8513, 0.1256, 0.9815], ["O", 0.4984, 0.8337, 0.5187]]}, "run_times": ["r²SCAN and HSE06 on the channel's crystal in our DFT code (8 atoms): 44 s on 16 vCPUs (Intel Xeon).", "melt and quench of the insulator on the channel with PET-MAD, 10 runs (233 atoms): 970 to 1,464 s each on 16 vCPUs (AMD EPYC).", "r²SCAN relaxation of the stack in our DFT code, 10 runs (233 atoms): 379 to 1,025 s each on 16 vCPUs (AMD EPYC, Intel Xeon).", "melt, quench and vibrations of the glass with PET-MAD, on its energy's gradient, 6 runs (102 atoms): 2,949 to 3,103 s each on 4 vCPUs (AMD EPYC).", "r²SCAN relaxation of the glass in our DFT code, 6 runs (102 atoms): 189 to 676 s each on 16 vCPUs (AMD EPYC, Intel Xeon).", "levels of the glass in our DFT code, once with HSE06 and twice with dielectric-dependent PBE0, 6 runs (102 atoms): 336 to 571 s each on 16 vCPUs (AMD EPYC, Intel Xeon)."]}